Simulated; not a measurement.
{"formula": "HfMoIr6", "space_group": "P4/mmm", "property": "electric field gradients and quadrupole couplings", "method": {"name": "r²SCAN", "program": "dft", "known_error": "These runs use's own PAW data, which differ from the ground state's."}, "notes": ["The gradients are for atoms at rest. Vzz is the tensor's principal value of largest size. A coupling is the size of eQVzz/h, for the isotope's tabulated quadrupole moment Q (Stone, IAEA, INDC(NDS)-0833, 2021). A site's number counts its element's sites in the structure's order.", "Spin–orbit coupling is left out, which can move the gradients at and beside Hf and Ir. In our tests it moved some heavy elements' by next to nothing, and Bi's in Bi₂Se₃ by over half."], "caution": "Some of these results are doubtful; see the notes after them.", "values": {"sites": {"Hf": {"Vzz_1e21_V_per_m2": -0.73, "asymmetry": 0.0, "isotope": "177Hf", "quadrupole_coupling_size_MHz": 59.6, "highest_NQR_line_MHz": 12.8}, "Mo": {"Vzz_1e21_V_per_m2": 1.06, "asymmetry": 0.0, "isotope": "95Mo", "quadrupole_coupling_size_MHz": 0.563, "highest_NQR_line_MHz": 0.169}, "Ir1": {"Vzz_1e21_V_per_m2": -2.64, "asymmetry": 0.7, "Vzz_axis": "along c", "isotope": "191Ir", "quadrupole_coupling_size_MHz": 52.0, "highest_NQR_line_MHz": 28.0}, "Ir2": {"Vzz_1e21_V_per_m2": -2.73, "asymmetry": 0.12, "Vzz_axis": "at right angles to c", "isotope": "191Ir", "quadrupole_coupling_size_MHz": 53.9, "highest_NQR_line_MHz": 27.0}}}, "structure": {"cell": {"a": 5.529, "c": 3.89}, "sites": [["Hf", "1a", 0, 0, 0], ["Mo", "1c", 0.5, 0.5, 0], ["Ir", "2f", 0, 0.5, 0], ["Ir", "4k", 0.2577, 0.2577, 0.5]], "relaxed_in": "r²SCAN", "starting_structure": "a calculated one from the Alexandria database"}, "ground_state": {"method": "r²SCAN", "program": "dft", "energy_above_hull_meV_per_atom": 0, "magnetic_order": "none"}, "notes_on_the_results": {"notes": ["At Ir1, a coarser mesh of k-points changes the gradient by 13%.", "At Ir2, a coarser mesh of k-points changes the gradient by 7%.", "By Löwdin's projections in the DFT code, Ir1's d orbitals hold 7.89 electrons, and dxy + dx²−y² − (dxz + dyz)/2 − dz² is +0.04, with z along the axis of Vzz; Ir2's d orbitals hold 7.88 electrons, and dxy + dx²−y² − (dxz + dyz)/2 − dz² is +0.03, with z along the axis of Vzz. These counts move charge from anions to cations, so they compare only between sites with like neighbours, and to about 0.03 electron. A positive imbalance makes Vzz more positive, but uneven p orbitals, which aren't counted, often outweigh it.", "The gradient at Ir1 and Ir2 is less sure than the known error says.", "At Hf and Mo, a coarser mesh of k-points may change the gradient by up to a quarter, or by 0.04 × 10²¹ V/m² where it is small."]}, "run_times": {"this_property": ["r²SCAN single point with electric field gradients (8 atoms, 3,328 k-points): 52 s on 4 vCPUs (Intel Xeon).", "r²SCAN single point with electric field gradients on a coarser k-mesh as a check (8 atoms, 1,568 k-points): 28 s on 4 vCPUs (Intel Xeon).", "r²SCAN single point (8 atoms, 784 k-points): 29 s on 4 vCPUs (AMD EPYC).", "Together these used 7.3 vCPU-minutes."]}}